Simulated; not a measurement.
{"formula": "Sr12Sn4N3", "space_group": "P4/mmm", "property": "electric field gradients and quadrupole couplings", "method": {"name": "r²SCAN", "program": "dft", "known_error": "In our tests on 74 crystals, none a known magnet or with a U, 83 quadrupole couplings lay typically 10% from the measured ones, but small ones can be far off, and in four salts with nearly degenerate d orbitals Fe's Mössbauer splittings were mostly 1.6 to 3 times too large."}, "notes": ["The gradients are for atoms at rest. Vzz is the tensor's principal value of largest size. A coupling is the size of eQVzz/h, for the isotope's tabulated quadrupole moment Q (Stone, IAEA, INDC(NDS)-0833, 2021). A site's number counts its element's sites in the structure's order.", "Spin–orbit coupling is left out, which can move the gradients at and beside Sn. In our tests it moved some heavy elements' by next to nothing, and Bi's in Bi₂Se₃ by over half.", "The gradients are those of the magnetic state, whose order, uneven filling of the orbitals or slight distortion can give a site a gradient or an asymmetry that the structure's symmetry forbids. Where it makes a site's atoms differ, the largest is given. An NQR line leaves out the hyperfine field of that order, which would split it.", "The remaining notes are on the crystal's structure and ground state.", "r²SCAN can give a metal moments that are too large, or that the real one lacks, and can choose the wrong order."], "caution": "Some of these results are doubtful; see the notes after them.", "values": {"sites": {"Sr1": {"Vzz_1e21_V_per_m2": 7.7, "asymmetry": 0.09, "isotope": "87Sr", "quadrupole_coupling_size_MHz": 56.8, "highest_NQR_line_MHz": 9.46}, "Sr2": {"Vzz_1e21_V_per_m2": -16.8, "asymmetry": 0.0, "isotope": "87Sr", "quadrupole_coupling_size_MHz": 124, "highest_NQR_line_MHz": 20.6}, "Sr3": {"Vzz_1e21_V_per_m2": -16.2, "asymmetry": 0.0, "isotope": "87Sr", "quadrupole_coupling_size_MHz": 119, "highest_NQR_line_MHz": 19.9}, "Sr4": {"Vzz_1e21_V_per_m2": -6.24, "asymmetry": 0.0, "isotope": "87Sr", "quadrupole_coupling_size_MHz": 46.0, "highest_NQR_line_MHz": 7.67}, "Sr5": {"Vzz_1e21_V_per_m2": -17.4, "asymmetry": 0.07, "isotope": "87Sr", "quadrupole_coupling_size_MHz": 129, "highest_NQR_line_MHz": 21.4}, "Sn1": {"Vzz_1e21_V_per_m2": -4.48, "asymmetry": 0.0}, "Sn2": {"Vzz_1e21_V_per_m2": 1.28, "asymmetry": 0.0}, "N1": {"Vzz_1e21_V_per_m2": -0.45, "asymmetry": 0.0, "Vzz_axis": "along c (towards a neighbouring Sr)", "isotope": "14N", "quadrupole_coupling_size_MHz": 0.222, "highest_NQR_line_MHz": 0.167}, "N2": {"Vzz_1e21_V_per_m2": -0.4, "asymmetry": 0.0, "Vzz_axis": "along c (towards a neighbouring Sr)", "isotope": "14N", "quadrupole_coupling_size_MHz": 0.197, "highest_NQR_line_MHz": 0.148}}}, "structure": {"cell": {"a": 5.246, "c": 21.16}, "sites": [["Sr", "2e", 0, 0.5, 0.5], ["Sr", "2f", 0, 0.5, 0], ["Sr", "2g", 0, 0, 0.1225], ["Sr", "2g", 0, 0, 0.3629], ["Sr", "4i", 0, 0.5, 0.2454], ["Sn", "2h", 0.5, 0.5, 0.1246], ["Sn", "2h", 0.5, 0.5, 0.3832], ["N", "1a", 0, 0, 0], ["N", "2g", 0, 0, 0.2497]], "relaxed_in": "r²SCAN", "starting_structure": "a calculated one from the Materials Project"}, "ground_state": {"method": "r²SCAN", "program": "dft", "energy_above_hull_meV_per_atom": 38, "magnetic_order": "ferromagnetic", "kind_of_order_is_decided_in_this_method": false}, "notes_on_the_results": {"notes": ["At N1, a coarser mesh of k-points changes the gradient by 7%.", "By Löwdin's projections, N1's p orbital along the axis of Vzz holds 1.42 electrons, and the two across it 1.40 each on average; N2's p orbital along the axis of Vzz holds 1.41 electrons, and the two across it 1.41 each on average. These counts move charge from anions to cations, so they compare only between sites with like neighbours, and to about 0.03 electron. In our tests an imbalance of under 0.2 electron followed the gradient poorly.", "At Sr1, Sr2, Sr3, Sr4, Sr5, Sn1 and Sn2, a coarser mesh of k-points may change the gradient by up to a quarter, or by 0.04 × 10²¹ V/m² where it is small.", "The remaining notes are on the crystal's structure and ground state.", "The magnetic order is undecided, since the lowest states are too close to rank with confidence."]}, "run_times": {"this_property": ["r²SCAN single point with electric field gradients, 2 runs (19 atoms, spin-polarised): 59 s (196 k-points) and 1.8 min (324 k-points) on 16 vCPUs (AMD EPYC).", "r²SCAN single point (19 atoms, 196 k-points, spin-polarised): 79 s on 16 vCPUs (AMD EPYC).", "Together these used 66 vCPU-minutes."]}}